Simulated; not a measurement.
{"title": "A matched pair for the selective deposition of Mo: MoO₂Br₂, with no inhibitor, on oxidised Ru and on SiO₂", "precursor": "MoO₂Br₂ [dibromodioxomolybdenum]", "co-reactant": "H₂ [hydrogen]", "series": ["Selective deposition: MoO₂Br₂ [dibromodioxomolybdenum], with no inhibitor, on two surfaces. The first is each member in turn, and the second is amorphous SiO₂ with 4.1 OH per nm²", "Selective deposition: each precursor, with no inhibitor, on two surfaces. The first is a disordered RuO₂ layer on Ru(0001), with 3.8 OH per nm² (a model of ruthenium's native oxide), and the second is amorphous SiO₂ with 4.1 OH per nm²"], "method": "Plane-wave PAW DFT, on periodic slabs. Learned potentials quenched any glass and proposed the poses and paths, and r²SCAN+rVV10 refined the lowest, so it gives the structures, bond lengths and charges. The other functionals' energies are single points on those structures, with hybrids only where the slab has a gap. A lower pose or path may exist, and only a few sorts of first reaction were searched.", "known_errors": "Such calculations failed our test of whether they predict a measured selectivity. A kinetic rule, which we fixed beforehand, turned their energies into a call of growth on one surface, on the other, or with no selectivity. It was right for 22 of 50 published cases (44%), where always saying “no selectivity” is right for 25. Of the 25 selective cases it got 6 and had 3 backwards, and it called 9 of the other 25 selective. Where all the functionals agreed it was right for 19 of 38. On 24 further cases it got 11, as does that same guess. This tests the slabs, the energies and that rule together, and says nothing of any one energy's accuracy. The simpler comparisons of rates that are given here weren't tested themselves, and neither they nor the methods' agreement should be read as a forecast of whether or where a film grows. Each surface is one small, ideal patch, which is taken to stay as it is. A rate is that of the most reactive site that was found, however scarce, so a face with few such sites can seem as reactive as one with many. Steps, grain boundaries, dirt, later reactions, the precursor's decomposition in the gas and the growth of nuclei are left out, so a ratio of first steps' rates isn't a film's selectivity. This method's transition states missed our check against measurements: r²SCAN+rVV10 put 18 of 19, mostly of small molecules on silicon and metals, lower against the gas than experiments do, and was off by 0.38 eV on average (76% of their mean size, or 3.7 decades in a rate at 250 °C), and rev-vdW-DF2 by 0.30 eV (59%). A second check judged r²SCAN+rVV10's mean errors by pass marks that we fixed beforehand. Its measurements are mostly of small molecules, and its desorptions mostly of weakly bound ones, near 200 K. The 55 free-energy barriers to desorption from metals were 22% off, mostly too high, which passes, but is no better than guessing one value for all (rev-vdW-DF2 was 30% off, mostly too low, and misses). Without Au and Ag r²SCAN+rVV10's error is 32%, which would miss. The 31 on bare oxides and graphite were 18% off, which passes (rev-vdW-DF2 was 29% off, and misses). The 20 prefactors of desorption were 1.5 decades off, mostly too high, which only just passes, but is no better than guessing one value for all. The 16 free-energy barriers to a first reaction on metals were 26% off, mostly too low, which misses (rev-vdW-DF2 was 26% off, mostly too low, and misses). The 14 free-energy barriers to a layer's decomposition on metals were 51% off, mostly too high, which misses, and is no better than guessing one value for all (rev-vdW-DF2 was 50% off, and misses). The worst was four times too high, in a perfect layer that left its fragments no free site, and 3 more layers gave no value. The 10 chances that a precursor reacts at a collision were 4.2 decades off, too high in 8, which misses, and is no better than guessing one value for all (rev-vdW-DF2 was 4.0 decades off, too high in 8, and misses). About half of those references are our estimates from the dose that saturates a face, whereas the calculation is for its best site. The 12 chances that H₂ or CH₄ reacts at a collision with a metal were 1.6 decades off, too high in 12, which passes (rev-vdW-DF2 was 1.0 decades off, too high in 10, and passes). The 43 full layers' densities were 27% off, which misses. On metals the outcome was right for 42 of 43 molecules that react on heating, and 18 of 27 that leave whole, which misses. Another 5 of its slowest cases hadn't ended. No rate was checked for a precursor of Mo, Ru or Hf, on a native oxide, or for any precursor on a layer. The SiO₂ slab isn't in its lowest form. The values here count from the slab as it was prepared, unless they say otherwise.", "definitions": "Energies are electronic ones, in eV, with no zero-point term. A binding energy, a top and a reaction energy count from the surface and the molecule apart, and are negative where they lie lower. A reaction's top is its highest saddle, or what stands in for one, and its products may lie higher still. Its barrier is that top above the whole molecule's bound state, as it's given. No barrier was searched between that state and the gas or a path's start, so the desorption barrier is taken as the binding's size. A reaction's values are those of the site where its path was followed, and its product may lie lower at another. A table of the fastest reaction's rates takes each method's own fastest at each temperature. A star marks what is bound to the surface, and ·H a molecule or ligand that has taken up a hydrogen.", "rates": {"about": "Rates are by transition-state theory, from each named method's energies on r²SCAN+rVV10's structures, with a value for each temperature. The spread is the range of the methods' logarithms. rev-vdW-DF2 and optB88-vdW are close kin, so their agreement shows little. Gases are ideal, with their translation, rigid rotation, symmetry number and spin. Calculated vibrations are r²SCAN+rVV10's harmonic ones, of the whole molecule and of the surface's light atoms that it engages. A small imaginary one counts as real, and any under 50 cm⁻¹ is raised to that. Estimated vibrations come from a rule of ours, which turns a gas's rigid motions into soft vibrations and is fitted to calculated ones, so their prefactors are only typical ones. On 919 calculated states, most of them outside that fit, it misses the free energy's thermal part by 12% on average (about 13-fold in a rate at 280 °C), and by far more with bulky ligands, so it's shifted to match a like calculated state where there is one. Where H₂ meets a precursor's fragment, the estimate for a top or an added product is instead the median of the like calculated ones, which misses those by 7% on average. Every site is taken to cover 0.2 nm², to match the calculated one, to ignore its neighbours and to trap each molecule that strikes it while it's empty. Desorption follows from that by detailed balance. “At once” marks a constant over kT/h, about 10¹³ s⁻¹, where this theory fails and no spread is given. A reaction's rate is how fast an unreacted site is converted for good, if that were its only reaction. A product can fall back until its by-product leaves, or until a further step uses it up, which is assumed to take a second. Only the time that a site spends unreacted is counted, so a rate can exceed that step's. The rate includes the wait for a molecule, so it can't exceed the collisions, and methods that all reach that limit may still differ on the barrier. Tunnelling, other conformers and a weakly bound molecule's free gliding are left out, so the spread isn't the whole error. These are single steps on an ideal face, and not rates of growth.", "celsius": [250, 400, 550], "pressures_Pa": {"precursor": 10, "co-reactant": 100}}, "surfaces": {"oxidised Ru": {"is": "a disordered RuO₂ layer on Ru(0001), with 3.8 OH per nm² (a model of ruthenium's native oxide)", "note": "This is one patch of 1.6 nm², whose sites differ from each other and from other patches', and it has many forms of much the same energy. Its thickness and oxygen content were set, and not calculated. In r²SCAN+rVV10 some of its Ru have weak moments, which weren't checked against a measurement.", "work_function_eV": {"r²SCAN+rVV10": 5.54}}, "SiO₂": {"is": "amorphous SiO₂ with 4.1 OH per nm²", "note": "This is one patch of 1.5 nm² of one glass, whose sites differ from each other and from other patches'. It has strained small rings, and hollows about 5 Å deep.", "slab's_band_edges_from_the_vacuum_eV": {"r²SCAN+rVV10": {"highest_filled": -8.15, "lowest_empty": -1.93}, "HSE06-D3(BJ)": {"highest_filled": -9.09, "lowest_empty": -1.75}}}}, "precursor_on_the_clean_surfaces": {"oxidised Ru": {"cell": "1.57 nm², 132 atoms before the gas, 1×1 k-points and 540 eV", "doubts": ["Some of these results are doubtful; see the notes after them."], "whole_molecule": {"held_by": "2 bonds between its Mo and the face's O, 1 bond between its Br and the face's Ru, 1 bond between its O and the face's Ru and 1 hydrogen bond between its O and the face's H", "shortest_distances_Å": {"its Mo to the face's O": 1.93, "its Br to the face's Ru": 2.49, "its O to the face's Ru": 1.99}, "its_most_stretched_bond": "Mo–Br, by 21%", "bader_charge_of_the_bound_molecule_e": -0.03, "binding_energy_eV": {"r²SCAN+rVV10": -2.44, "rev-vdW-DF2": -1.68, "optB88-vdW": -1.98, "spread": "0.76 eV (31%)"}, "vibrations": "calculated", "desorption": {"log10_prefactor_per_second_at_400_C": 18.5, "log10_rate_constant_per_second": {"r²SCAN+rVV10": [-3.7, 1.3, 4.4], "rev-vdW-DF2": [3.6, 6.9, 9.0], "optB88-vdW": [0.7, 4.7, 7.2], "spread": [7.3, 5.6, 4.6]}}}, "fastest_reaction_by_r²SCAN+rVV10_at_400_C": {"equation": "O–H* + MoO₂Br₂ → O–MoO₂Br* + HBr", "sort": "exchange of its Br with the face's O–H", "lengths_at_its_top_Å": {"O–H, parting": 1.6, "H–Br, forming": 1.5, "Mo–O, forming": 2.42}, "barrier_eV": {"r²SCAN+rVV10": 1.24, "rev-vdW-DF2": 0.83, "optB88-vdW": 0.96, "spread": "0.41 eV (33%)"}, "reaction_energy_with_the_by_product_in_the_gas_eV": {"r²SCAN+rVV10": -0.59, "rev-vdW-DF2": -0.29, "optB88-vdW": -0.42, "spread": "0.30 eV (51%)"}, "desorption_barrier_of_the_by_product_eV": {"r²SCAN+rVV10": 0.63, "rev-vdW-DF2": 0.57, "optB88-vdW": 0.64, "spread": "0.07 eV (11%)"}, "vibrations": "calculated", "log10_prefactor_per_second_at_400_C": 13.6}, "log10_rate_of_the_fastest_reaction_per_site_per_second": {"r²SCAN+rVV10": [0.3, 3.6, 4.0], "rev-vdW-DF2": [4.0, 3.9, 3.6], "optB88-vdW": [3.0, 4.0, 3.9], "spread": [3.7, 0.4, 0.4]}, "other_reactions": [{"equation": "MoO₂Br₂ → MoO₂Br* + Br* (one of its paths)", "doubts": ["Some of these results are doubtful; see the notes after them."], "notes_on_the_results": {"doubts": ["At 400 °C its product mostly falls back.", "Its saddle is very loose, or another motion's."]}}, {"equation": "O–H* + MoO₂Br₂ → O–MoOBr₂(OH)*", "notes_on_the_results": {"doubts": ["At 400 °C its product mostly falls back."]}}, {"equation": "MoO₂Br₂ → MoO₂Br* + Br* (one of its paths)", "notes_on_the_results": {"doubts": ["At 400 °C its product mostly falls back."]}}], "notes_on_the_results": {"doubts": ["The bound molecule has a bond far longer than in the gas (Mo–Br, by 21%), so it's only loosely called whole.", "In r²SCAN+rVV10 the sizes of the face's moments grow by 3 μB in all under the bound molecule, and the binding includes that change."]}}, "SiO₂": {"cell": "1.45 nm², 101 atoms before the gas, 1×1 k-points and 540 eV", "whole_molecule": {"held_by": "2 hydrogen bonds between its O and the face's H", "shortest_distances_Å": {"its O to the face's H": 1.87}, "bader_charge_of_the_bound_molecule_e": 0.04, "binding_energy_eV": {"r²SCAN+rVV10": -0.89, "rev-vdW-DF2": -0.82, "optB88-vdW": -1.07, "HSE06-D3(BJ)": -1.15, "ωB97M-V": -0.86, "spread": "0.33 eV (37%)"}, "vibrations": "calculated", "desorption": {"log10_prefactor_per_second_at_400_C": 17.6, "log10_rate_constant_per_second": {"r²SCAN+rVV10": [10.3, 11.9, 12.9], "rev-vdW-DF2": [10.9, 12.4, "at once"], "optB88-vdW": [8.6, 10.6, 11.8], "HSE06-D3(BJ)": [7.8, 10.0, 11.4], "ωB97M-V": [10.6, 12.1, 13.1], "spread": [3.1, 2.4, null]}}}, "fastest_reaction_by_r²SCAN+rVV10_at_400_C": {"equation": "O–H* + MoO₂Br₂ → O–MoO₂Br* + HBr", "sort": "exchange of its Br with the face's O–H", "lengths_at_its_top_Å": {"O–H, parting": 1.15, "H–Br, forming": 1.75, "Mo–O, forming": 2.05}, "barrier_eV": {"r²SCAN+rVV10": 0.84, "rev-vdW-DF2": 0.97, "optB88-vdW": 1.07, "HSE06-D3(BJ)": 1.09, "ωB97M-V": 0.87, "spread": "0.25 eV (30%)"}, "reaction_energy_with_the_by_product_in_the_gas_eV": {"r²SCAN+rVV10": 0.16, "rev-vdW-DF2": 0.26, "optB88-vdW": 0.13, "HSE06-D3(BJ)": 0.12, "ωB97M-V": 0.05, "spread": "0.21 eV (131%)"}, "desorption_barrier_of_the_by_product_eV": {"r²SCAN+rVV10": 0.38, "rev-vdW-DF2": 0.34, "optB88-vdW": 0.39, "HSE06-D3(BJ)": 0.4, "ωB97M-V": 0.32, "spread": "0.08 eV (21%)"}, "vibrations": "calculated", "log10_prefactor_per_second_at_400_C": 12.6}, "log10_rate_of_the_fastest_reaction_per_site_per_second": {"r²SCAN+rVV10": [-0.5, -0.7, -0.7], "rev-vdW-DF2": [-2.4, -2.1, -1.9], "optB88-vdW": [-1.0, -1.1, -1.0], "HSE06-D3(BJ)": [-0.4, -0.6, -0.7], "ωB97M-V": [-1.1, -1.1, -1.1], "spread": [2.0, 1.5]}, "other_reactions": [{"equation": "O–H* + MoO₂Br₂ → O–MoOBr₂(OH)*", "notes_on_the_results": {"doubts": ["At 400 °C its product mostly falls back."]}}]}}, "co_reactant_on_the_clean_surface": {"oxidised Ru": {"cell": "1.57 nm², 132 atoms before the gas, 1×1 k-points and 540 eV", "whole_molecule": {"held_by": "no bond or hydrogen bond, going by distances", "shortest_distances_Å": {"its H to the face's Ru": 1.98}, "its_most_stretched_bond": "H–H, by 6%", "bader_charge_of_the_bound_molecule_e": 0.08, "binding_energy_eV": {"r²SCAN+rVV10": -0.27, "rev-vdW-DF2": -0.15, "optB88-vdW": -0.15, "spread": "0.12 eV (44%)"}, "vibrations": "calculated", "desorption": {"log10_rate_constant_per_second": {"r²SCAN+rVV10": ["at once", "at once", "at once"], "rev-vdW-DF2": ["at once", "at once", "at once"], "optB88-vdW": ["at once", "at once", "at once"]}}}, "fastest_reaction_by_r²SCAN+rVV10_at_400_C": {"equation": "OH* + H₂ → H* + H₂O", "sort": "condensation of its H–H with the face's O–H group", "lengths_at_its_top_Å": {"H–H, parting": 0.86, "H–O, forming": 1.56, "Ru–H, forming": 1.87}, "barrier_eV": {"r²SCAN+rVV10": 0.54, "rev-vdW-DF2": 0.55, "optB88-vdW": 0.61, "spread": "0.07 eV (13%)"}, "top_eV": {"r²SCAN+rVV10": 0.27, "rev-vdW-DF2": 0.4, "optB88-vdW": 0.46, "spread": "0.19 eV (70%)"}, "reaction_energy_with_the_by_product_in_the_gas_eV": {"r²SCAN+rVV10": 0.39, "rev-vdW-DF2": 0.43, "optB88-vdW": 0.5, "spread": "0.11 eV (28%)"}, "desorption_barrier_of_the_by_product_eV": {"r²SCAN+rVV10": 1.27, "rev-vdW-DF2": 1.13, "optB88-vdW": 1.16, "spread": "0.14 eV (11%)"}, "vibrations": "calculated", "log10_prefactor_per_second_at_400_C": 12.2}, "log10_rate_of_the_fastest_reaction_per_site_per_second": {"r²SCAN+rVV10": [0.0, 0.7], "rev-vdW-DF2": [-1.3, -0.3, 0.3], "optB88-vdW": [-1.8, -0.7, 0.0]}, "other_reactions": [{"equation": "H₂ → H* + H*", "r²SCAN+rVV10": {"top_eV": -0.2, "reaction_energy_eV": -0.72}, "notes_on_the_results": {"doubts": ["At 400 °C its product mostly falls back."]}}]}}, "co_reactant_on_what_the_precursor_leaves_at_250_C": {"oxidised Ru": {"the_fragment": "It's the product of O–H* + MoO₂Br₂ → O–MoO₂Br* + HBr. The fragment is taken as given. By r²SCAN+rVV10 at 250 °C and 10 Pa it forms at 10^0.3 s⁻¹ for each site. An atom that is called the face's may be the fragment's.", "cell": "1.57 nm², 135 atoms before the gas, 1×1 k-points and 540 eV", "whole_molecule": {"held_by": "no bond or hydrogen bond, going by distances", "shortest_distances_Å": {"its H to the face's H": 2.07}, "bader_charge_of_the_bound_molecule_e": 0.01, "binding_energy_eV": {"r²SCAN+rVV10": -0.1, "rev-vdW-DF2": -0.1, "optB88-vdW": -0.12, "spread": "0.02 eV (20%)"}, "vibrations": "calculated", "desorption": {"log10_prefactor_per_second_at_400_C": 12.6, "log10_rate_constant_per_second": {"r²SCAN+rVV10": [12.7, 12.7, 12.7], "rev-vdW-DF2": [12.7, 12.7, 12.7], "optB88-vdW": [12.6, 12.6, 12.6], "spread": [0.1, 0.1, 0.1]}}}, "fastest_reaction_by_r²SCAN+rVV10_at_400_C": {"equation": "MoO₂Br* + H₂ → MoHO₂* + HBr", "sort": "transfer of its hydrogen to the fragment's Br", "lengths_at_its_top_Å": {"H–H, parting": 0.96, "H–Br, forming": 1.73, "Mo–H, forming": 1.86}, "barrier_eV": {"r²SCAN+rVV10": 1.42, "rev-vdW-DF2": 1.37, "optB88-vdW": 1.42, "spread": "0.05 eV (4%)"}, "top_eV": {"r²SCAN+rVV10": 1.32, "rev-vdW-DF2": 1.27, "optB88-vdW": 1.31, "spread": "0.05 eV (4%)"}, "reaction_energy_with_the_by_product_in_the_gas_eV": {"r²SCAN+rVV10": 1.42, "rev-vdW-DF2": 1.33, "optB88-vdW": 1.39, "spread": "0.09 eV (6%)"}, "desorption_barrier_of_the_by_product_eV": {"r²SCAN+rVV10": 0.37, "rev-vdW-DF2": 0.31, "optB88-vdW": 0.34, "spread": "0.06 eV (16%)"}, "vibrations": "calculated", "log10_prefactor_per_second_at_400_C": 9.9}, "log10_rate_of_the_fastest_reaction_per_site_per_second": {"r²SCAN+rVV10": [-9.7, -6.8, -5.0], "rev-vdW-DF2": [-9.3, -6.5, -4.7], "optB88-vdW": [-9.6, -6.7, -4.9], "spread": [0.4, 0.3, 0.3]}, "other_reactions": [{"equation": "MoO₂Br* + H₂ → MoHOBr(OH)*", "r²SCAN+rVV10": {"top_eV": 1.14, "reaction_energy_eV": 0.22}, "notes_on_the_results": {"doubts": ["At 400 °C its product mostly falls back."]}}]}, "SiO₂": {"the_fragment": "It's the product of O–H* + MoO₂Br₂ → O–MoO₂Br* + HBr. The fragment is taken as given. By r²SCAN+rVV10 at 250 °C and 10 Pa it forms at 10^-0.5 s⁻¹ for each site. An atom that is called the face's may be the fragment's.", "cell": "1.45 nm², 104 atoms before the gas, 1×1 k-points and 540 eV", "whole_molecule": {"held_by": "no bond or hydrogen bond, going by distances", "shortest_distances_Å": {"its H to the face's H": 2.07}, "bader_charge_of_the_bound_molecule_e": 0.01, "binding_energy_eV": {"r²SCAN+rVV10": -0.13, "rev-vdW-DF2": -0.15, "optB88-vdW": -0.17, "HSE06-D3(BJ)": -0.17, "ωB97M-V": -0.14, "spread": "0.04 eV (31%)"}, "vibrations": "calculated", "desorption": {"log10_prefactor_per_second_at_400_C": 12.8, "log10_rate_constant_per_second": {"r²SCAN+rVV10": [12.7, 12.7, 12.7], "rev-vdW-DF2": [12.5, 12.6, 12.6], "optB88-vdW": [12.3, 12.4, 12.5], "HSE06-D3(BJ)": [12.3, 12.5, 12.5], "ωB97M-V": [12.6, 12.6, 12.7], "spread": [0.4, 0.3, 0.2]}}}, "fastest_reaction_by_r²SCAN+rVV10_at_400_C": {"equation": "MoO₂Br* + H₂ → MoHO₂* + HBr", "sort": "transfer of its hydrogen to the fragment's Br", "reaction_energy_with_the_by_product_in_the_gas_eV": {"r²SCAN+rVV10": 1.45, "rev-vdW-DF2": 1.38, "optB88-vdW": 1.44, "HSE06-D3(BJ)": 1.31, "ωB97M-V": 1.21, "spread": "0.24 eV (17%)"}, "the_same_with_the_product_settled_to_a_lower_form_which_the_rates_do_not_use_eV": {"r²SCAN+rVV10": 1.07, "rev-vdW-DF2": 1.04, "optB88-vdW": 1.12, "HSE06-D3(BJ)": 0.94, "ωB97M-V": 0.86, "spread": "0.26 eV (24%)"}, "desorption_barrier_of_the_by_product_eV": {"r²SCAN+rVV10": 0.33, "rev-vdW-DF2": 0.3, "optB88-vdW": 0.32, "HSE06-D3(BJ)": 0.3, "ωB97M-V": 0.1, "spread": "0.23 eV (70%)"}, "vibrations": "calculated", "notes_on_the_results": {"doubts": ["Its energy rises all the way to its products, with no transition state."]}}, "log10_rate_of_the_fastest_reaction_per_site_per_second": {"r²SCAN+rVV10": [-7.6, -4.8, -3.0], "rev-vdW-DF2": [-7.0, -4.3, -2.7], "optB88-vdW": [-7.5, -4.7, -2.9], "HSE06-D3(BJ)": [-6.4, -3.8, -2.2], "ωB97M-V": [-6.8, -4.3, -2.6], "spread": [1.0, 0.8]}, "other_reactions": [{"equation": "MoO₂Br* + H₂ → MoHOBr(OH)*", "doubts": ["Some of these results are doubtful; see the notes after them."], "r²SCAN+rVV10": {"top_eV": 1.3, "reaction_energy_eV": -0.04}, "notes_on_the_results": {"doubts": ["At 400 °C its product mostly falls back.", "Another proposed path, which might be lower, came to nothing in DFT."]}}]}}, "comparison": {"about": "These are calculated steps on ideal slabs, and no forecast of whether or where a film grows, even where the methods agree. A rule that we built on such steps called 22 of 50 published cases of selective deposition rightly (44%), where always saying “no selectivity” gets 25. What follows comes from the same states as the rates above. The precursor's uptake is how often an empty site gains it for at least a second. Where the bound molecule stays that long, every collision is assumed to count, less any that a calculated saddle before that state turns back. Otherwise it's the collisions times the chance of its likeliest reaction that leaves its central atom there. It has a range where a product can fall back or carry that atom off, or where the whole molecule, if it ignored its neighbours, would fill most sites but leaves within a second, as the further step that uses that state up takes a second or no time. Where r²SCAN+rVV10 has a by-product leave within that second, its calculated exit is the further step, and gives no range.", "log10_of_the_precursor's_uptake_on_oxidised Ru_over_that_on_SiO₂": {"r²SCAN+rVV10": ["2.2 to 4.6", "2.8 to 4.7", "3.2 to 4.7"], "rev-vdW-DF2": ["3.3 to 6.5", "3.6 to 6.0", "3.5 to 5.5"], "optB88-vdW": ["2.3 to 5.1", "2.9 to 5.1", "3.1 to 5.0"], "spread": [1.9, 1.3, 0.8]}, "at_400_C": "By r²SCAN+rVV10, on oxidised Ru the precursor is taken up by reacting (O–H* + MoO₂Br₂ → O–MoO₂Br* + HBr), at about 10^4 s⁻¹. On SiO₂ the precursor is taken up by reacting (O–H* + MoO₂Br₂ → O–MoO₂Br* + HBr), at about 10^-1 s⁻¹, or at about 10^1 s⁻¹ if the product of another path (O–H* + MoO₂Br₂ → O–MoOBr₂(OH)*), which can fall back, is used up at once. Its calculated uptake is at least tenfold faster on oxidised Ru by all 3 methods."}, "run_times": {"about": "Measured hours of all the calculations that this pair draws on, most of which other records share. A card is a GPU.", "programs": ["dft", "dft", "PET-MAD-S 1.6.0", "PET-OMat-S 1.0.0", "dft-python", "simple-dftd3 1.7"], "r²SCAN+rVV10": {"core_hours": 2629.48, "card_hours": 0.94}, "rev-vdW-DF2": {"core_hours": 143.36}, "optB88-vdW": {"core_hours": 183.89}, "HSE06-D3(BJ)": {"core_hours": 5.14, "card_hours": 0.06}, "ωB97M-V": {"core_hours": 31.94, "card_hours": 0.12}, "searches, and other runs": {"core_hours": 1087.42, "card_hours": 0.13}}}